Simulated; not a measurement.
{"formula": "NiRhTaO6", "space_group": "P4_2nm", "property": "band gap and magnetic moments under pressure", "method": {"name": "r²SCAN+U (U = 2.4 eV on Ni), from cells of slightly less and more volume with the shape and atoms relaxed, at 0 K", "program": "dft", "known_error": "In our tests of r²SCAN on nine mostly stiff crystals without moments, the gap's dE/d ln V was on average 1.0 eV from the measured one and its dE/dP 7 meV per GPa, though a soft crystal's error per GPa can be many times that, and those tests say nothing of a magnet's slopes."}, "notes": ["The slopes leave out spin–orbit coupling, which can change them.", "The remaining notes are on the crystal's structure and ground state.", "The magnetic orders were compared without spin–orbit coupling, which is strong on Rh, and can change which is lowest.", "r²SCAN+U can choose the wrong magnetic order, or give one to a crystal that really has none."], "caution": "The crystal's structure or ground state is in some doubt; see the notes after the results.", "structure": {"cell": {"a": 4.615, "c": 9.118}, "sites": [["Ni", "2a", 0, 0, 0], ["Rh", "2a", 0, 0, 0.3345], ["Ta", "2a", 0, 0, 0.6662], ["O", "4c", 0.1942, 0.1942, 0.5011], ["O", "4c", 0.1971, 0.1971, 0.1715], ["O", "4c", 0.207, 0.207, 0.8279]], "relaxed_in": "r²SCAN+U (U = 2.4 eV on Ni)", "starting_structure": "a calculated one from the Alexandria database"}, "values": {"gap_slope_with_pressure_meV_per_GPa": -13.1, "gap_slope_with_log_volume_eV": 2.65, "least_direct_gap_slope_with_log_volume_eV": 2.36, "log_moment_slope_with_log_volume": 0.76, "hydrostatic_bulk_modulus_GPa": 203}, "ground_state": {"method": "r²SCAN+U", "program": "dft", "energy_above_hull_meV_per_atom": 77, "band_gap_eV": 0.35, "band_gap_with_spin_orbit_eV": 0.33, "magnetic_order": "antiferromagnetic"}, "notes_on_the_results": {"notes": ["With 1% less and more volume (steps of 0.01 in ln V), and the shape and atoms relaxed, in the same magnetic order, the pressure changes by +2.07 and −1.99 GPa, which is a bulk modulus of 203 GPa. Each 1% of volume changes a by 0.39% and c by 0.22%.", "The r²SCAN+U gap changes by −28 meV when squeezed and by +25 meV when stretched, so dE/d ln V is 2.65 eV and dE/dP is −13.1 meV per GPa.", "The least direct gap changes by −24 meV when squeezed and by +23 meV when stretched, so its dE/d ln V is 2.36 eV and its dE/dP is −11.7 meV per GPa.", "The integral of the spin density's size, which is 0.38 μB per atom, changes by −0.80% when squeezed and by +0.71% when stretched, so d ln m/d ln V is 0.76.", "The remaining notes are on the crystal's structure and ground state.", "The crystal has moments on Rh, which has no U, and in our tests on such compounds the gap in r²SCAN+U was typically a third of HSE06's."]}, "run_times": {"this_property": ["r²SCAN+U relaxation in a fixed cell, 5 runs (36 atoms, 100 k-points, spin-polarised): from 47 s (3 steps) to 88 s (6 steps) on 16 vCPUs (AMD EPYC), summing to 5.4 min.", "r²SCAN+U single point with band energies, 3 runs (36 atoms, 100 k-points, bands at 33 k-points, spin-polarised): 58 to 60 s each on 16 vCPUs (AMD EPYC), summing to 3.0 min.", "Together these used 2.2 vCPU-hours."]}}